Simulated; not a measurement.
{"formula": "C10H7Br3N2O", "space_group": "P-1", "property": "Bader charges", "method": {"name": "r²SCAN+rVV10, with Bader's analysis of the density", "program": "our DFT code", "known_error": "In our tests on over 100 crystals, our DFT code's and VASP's mean charges of an element differed by 0.01 e in the median, and by about 0.3 e at most, in perchlorates, where our DFT code's match a calculation with all the electrons."}, "notes": ["Sites are numbered by element in the order of the structure's list, and are given only where an element's atoms differ by 0.05 e or more.", "A Bader charge is not an oxidation state: in a salt it's usually smaller, and in an alloy it also counts how the atoms share the space.", "Our own script averages the atoms' charges, and gives any maximum of the density on a bond between two like atoms of a non-metal or metalloid to those atoms.", "The remaining notes are on the crystal's structure and ground state.", "In a crystal of molecules, the gap in r²SCAN+rVV10 was typically 35 to 45% narrower than by G₀W₀ in our tests."], "structure": {"cell": {"a": 7.439, "b": 7.77, "c": 10.699, "alpha": 86.23, "beta": 88.37, "gamma": 65.81}, "sites": [["C", "2i", 0.0366, 0.1519, 0.3141], ["C", "2i", 0.1092, 0.9125, 0.7145], ["C", "2i", 0.1145, 0.0084, 0.8273], ["C", "2i", 0.1199, 0.7284, 0.5042], ["C", "2i", 0.1327, 0.6311, 0.395], ["C", "2i", 0.2059, 0.1223, 0.2281], ["C", "2i", 0.2709, 0.7894, 0.525], ["C", "2i", 0.2876, 0.597, 0.3132], ["C", "2i", 0.4293, 0.7568, 0.4426], ["C", "2i", 0.4343, 0.6606, 0.3383], ["H", "2i", 0.0199, 0.9497, 0.1177], ["H", "2i", 0.0189, 0.5822, 0.3785], ["H", "2i", 0.1556, 0.1261, 0.8057], ["H", "2i", 0.2621, -0.0101, 0.182], ["H", "2i", 0.2978, 0.5215, 0.2297], ["H", "2i", 0.3232, 0.1415, 0.275], ["H", "2i", 0.4601, 0.1916, 0.5385], ["O", "2i", 0.3878, 0.949, 0.6512], ["N", "2i", 0.034, 0.2392, 0.4163], ["N", "2i", 0.2587, 0.8871, 0.6317], ["Br", "2i", 0.1219, 0.3172, 0.0881], ["Br", "2i", 0.3287, 0.836, 0.9411], ["Br", "2i", 0.3548, 0.3902, 0.7768]], "relaxed_in": "r²SCAN+rVV10", "starting_structure": "a measured one from the Crystallography Open Database"}, "values": {"mean_charges_e": {"C": 0.19, "H": 0.12, "O": -0.55, "N": -0.93, "Br": -0.11}, "charges_of_unlike_sites_e": {"C1": 0.67, "C2": 0.44, "C3": -0.01, "C4": 0.55, "C5": -0.01, "C6": -0.05, "C7": 0.35, "C8": 0.0, "C9": 0.06, "C10": -0.11, "H1": 0.1, "H2": 0.11, "H3": 0.12, "H4": 0.09, "H5": 0.11, "H6": 0.16, "H7": 0.16, "N1": -1.25, "N2": -0.6, "Br1": -0.15, "Br2": -0.14, "Br3": -0.05}, "mean_basin_volumes_Å3": {"C": 9.3, "H": 5.8, "O": 16.0, "N": 12.6, "Br": 35.2}}, "ground_state": {"method": "r²SCAN+rVV10", "program": "our DFT code", "energy_above_hull_meV_per_atom": 363, "magnetic_order": "none"}, "run_times": {"this_property": ["Our DFT code, r²SCAN+rVV10 single point with Bader charges (46 atoms, 75 k-points): 33 s on 16 vCPUs (Intel Xeon)."]}}